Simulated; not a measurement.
{"material": "amorphous Si₅₄C₃₈H₈ at 2.327 g/cm³", "family": "covalent amorphous films", "design": {"base": "Si", "second": "H", "second_percent": 8, "third": "C", "third_percent": 38, "fourth": null, "fourth_percent": 0, "packing": 94}, "nominal_atomic_percent": {"C": 38.0, "H": 8.0, "Si": 54.0}, "method": "One cell of this glass, which learned potentials quenched from the melt and DFT then relaxed. One cell's values scatter about the glass's. Springs hindered gas molecules from forming while it was hot, and where there is Si they also hinder any O from bonding to C or H. The density is an input. So fast a quench leaves far more dangling bonds than a real film has, and the composition may really crystallise or unmix. VASP then calculated the cells in r²SCAN+rVV10 at one k-point, without spin. A cell counts as relaxed if no force is over 0.15 eV/Å. A learned potential proposes how the ions follow a strain or a field, and directions in which it slides are pinned. That can leave one cell's modulus a fifth too high. The moduli are Voigt's averages, an upper bound. Neighbours are counted within 0.4 Å of the sum of their covalent radii but not across four-membered rings, and their means are over the atoms other than hydrogen. The mean bond length averages each kind of bond's median, and leaves out bonds to hydrogen. The formation energy is from the elements' crystals and molecules, whose runs had their own cutoff and k-meshes, with no correction. The electrons' responses are plain r²SCAN's. The spectrum is of independent electrons on a finer mesh, with the empty bands raised by HSE06's shift. The index is at 633 nm, from ε∞ in a finite field, with that spectrum's dispersion. A defect's absorption can pull a cell's index below √ε∞.", "check_against_measurements": {"summary": "Against measurements on deposited films, at their measured densities, this method's mean error, and its root-mean-square error in a change, were: Young's modulus 15% high and 31% (9 cases, and 4 with no value); index 31% high and 76% (10 cases, and 7 with no value); dielectric constant κ 4% low and 23% (13 cases, and 1 with no value). Over amorphous materials of all sorts, they were 1% high and 2% for 50 bond lengths, and 1% high and 13% for 53 coordination numbers. The index did no better than predicting no change. No formation energy or thermal conductivity was compared.", "properties": {"Young's modulus": {"bar": "missed, with an error in a change of 31%, against a bar of 22% and 143% for predicting no change", "least_change_taken_as_resolved": "37%"}, "dielectric constant κ": {"bar": "missed, with an error in a change of 23%, against a bar of 15% and 40% for predicting no change", "least_change_taken_as_resolved": "27%"}, "mean bond length": {"bar": "missed, with an error in a change of 2.7% among films, against a bar of 2% and 22% for predicting no change", "least_change_taken_as_resolved": "4%"}, "mean coordination number": {"bar": "missed, with an error in a change of 13% (15% among films), against a bar of 10% and 69% for predicting no change", "least_change_taken_as_resolved": "17%"}}, "failed": {"refractive index": "an error in a change of 76%, against a bar of 3.5% and 18% for predicting no change"}}, "atoms_in_the_cell": {"C": 41, "H": 10, "Si": 58}, "density_g_per_cm3": 2.327, "youngs_modulus_gpa": 157.966, "mean_coordination": 3.859, "mean_bond_length_angstrom": 1.986, "formation_energy_ev_per_atom": 0.233, "pressure_gpa": -7.383, "bulk_modulus_gpa": 80.725, "shear_modulus_gpa": 67.285, "electronic_dielectric_constant": 8.64, "hse06_gap_between_levels_at_gamma_ev": 1.005, "failures": [], "structure_from_the_learned_potential": {"cubic_cell_side_angstrom": 11.5, "positions_angstrom": {"C": [[0.401, 11.171, 7.559], [3.599, 2.495, 6.328], [8.546, 0.462, 0.614], [0.357, 3.964, 10.038], [5.807, 10.452, 0.987], [11.442, 11.465, 1.859], [10.239, 3.996, 5.716], [3.921, 2.948, 0.151], [0.799, 2.547, 7.449], [7.09, 8.571, 4.562], [2.976, 1.109, 9.046], [0.607, 10.002, 4.675], [2.531, 5.518, 2.237], [0.209, 0.822, 10.494], [1.536, 2.475, 1.422], [1.497, 1.073, 4.599], [1.688, 6.786, 9.97], [10.341, 2.112, 3.221], [1.041, 5.643, 7.441], [10.704, 5.318, 2.803], [2.883, 9.496, 9.295], [10.16, 3.018, 0.403], [9.366, 2.764, 8.458], [2.964, 8.417, 0.862], [8.012, 11.063, 3.77], [3.125, 10.772, 6.577], [0.532, 9.248, 11.306], [2.853, 11.316, 0.373], [9.742, 8.535, 3.114], [3.18, 4.25, 8.774], [1.231, 4.152, 4.772], [10.231, 7.608, 8.853], [7.94, 4.883, 1.466], [1.179, 8.342, 7.168], [9.136, 7.984, 11.465], [10.764, 6.95, 5.485], [9.677, 9.412, 6.227], [8.21, 5.901, 4.5], [10.055, 0.915, 5.937], [8.607, 5.029, 9.977], [4.471, 7.751, 3.395]], "H": [[6.021, 4.532, 3.416], [6.72, 3.88, 8.355], [4.232, 2.375, 5.439], [4.17, 5.895, 10.743], [3.862, 1.357, 2.394], [7.976, 2.167, 4.505], [3.678, 3.606, 3.686], [5.241, 0.722, 7.552], [7.447, 3.583, 5.671], [6.424, 9.742, 9.76]], "Si": [[11.465, 8.65, 5.8], [2.515, 7.022, 6.796], [1.028, 1.055, 8.678], [2.4, 10.804, 4.796], [0.218, 0.122, 5.636], [0.521, 7.105, 8.456], [9.389, 7.697, 6.956], [8.664, 1.016, 8.854], [8.156, 4.273, 8.235], [3.44, 7.122, 2.035], [1.086, 5.353, 11.066], [9.892, 1.426, 1.484], [9.22, 6.783, 10.18], [7.265, 1.094, 10.796], [4.175, 9.675, 3.624], [6.423, 7.724, 2.988], [8.746, 9.445, 4.47], [7.184, 7.076, 5.642], [7.552, 10.706, 1.737], [9.85, 6.729, 3.885], [4.208, 6.537, 5.035], [5.828, 10.784, 10.678], [3.783, 0.901, 7.342], [9.869, 0.0, 10.54], [10.477, 2.56, 6.905], [3.747, 2.75, 9.751], [4.075, 4.165, 7.097], [8.475, 8.541, 1.621], [1.799, 2.574, 5.753], [0.386, 2.518, 11.374], [4.61, 9.59, 6.409], [1.836, 9.94, 7.739], [1.317, 4.08, 8.405], [1.015, 8.408, 1.468], [10.32, 9.087, 10.51], [9.985, 3.659, 10.062], [3.156, 1.53, 1.101], [5.724, 2.952, 10.956], [3.55, 11.108, 10.099], [2.829, 4.803, 3.955], [9.64, 4.437, 1.529], [8.51, 4.613, 5.842], [9.032, 1.156, 4.368], [0.616, 1.414, 2.878], [0.112, 5.322, 5.919], [2.572, 4.103, 0.928], [2.092, 8.469, 10.648], [7.289, 4.695, 11.312], [4.049, 8.176, 8.373], [7.107, 5.478, 3.019], [9.883, 11.05, 7.234], [4.004, 10.095, 1.334], [0.936, 11.075, 0.261], [6.244, 10.242, 4.707], [3.377, 6.037, 9.478], [0.686, 6.046, 1.793], [10.979, 3.776, 3.981], [11.367, 9.777, 2.935]]}}, "structure_relaxed_by_dft": {"cubic_cell_side_angstrom": 11.5, "positions_angstrom": {"C": [[0.359, 11.211, 7.521], [3.636, 2.465, 6.342], [8.534, 0.421, 0.559], [0.368, 3.971, 10.035], [5.778, 10.495, 0.96], [11.405, 0.028, 1.852], [10.299, 4.033, 5.737], [3.958, 2.949, 0.165], [0.826, 2.561, 7.444], [7.067, 8.581, 4.524], [2.964, 1.112, 9.041], [0.58, 10.039, 4.657], [2.527, 5.526, 2.236], [0.208, 0.81, 10.452], [1.548, 2.501, 1.396], [1.472, 1.128, 4.572], [1.677, 6.796, 9.983], [10.236, 2.3, 3.11], [1.075, 5.678, 7.455], [10.724, 5.304, 2.83], [2.853, 9.504, 9.291], [10.168, 2.928, 0.377], [9.398, 2.765, 8.44], [2.949, 8.436, 0.854], [8.027, 11.095, 3.726], [3.088, 10.767, 6.562], [0.499, 9.263, 11.313], [2.833, 11.322, 0.377], [9.73, 8.522, 3.104], [3.188, 4.269, 8.762], [1.3, 4.193, 4.801], [10.207, 7.616, 8.865], [7.955, 4.644, 1.622], [1.148, 8.375, 7.153], [9.128, 7.958, 11.47], [10.743, 6.977, 5.505], [9.645, 9.44, 6.217], [8.193, 5.881, 4.557], [10.043, 0.975, 5.872], [8.621, 4.975, 10.038], [4.482, 7.753, 3.35]], "H": [[6.024, 4.409, 3.604], [6.731, 3.872, 8.338], [4.265, 2.346, 5.445], [4.16, 5.88, 10.784], [3.85, 1.351, 2.42], [7.902, 2.219, 4.477], [3.721, 3.606, 3.685], [5.244, 0.655, 7.59], [7.535, 3.539, 5.797], [6.419, 9.802, 9.704]], "Si": [[11.423, 8.692, 5.795], [2.503, 7.081, 6.785], [1.026, 1.067, 8.656], [2.382, 10.833, 4.764], [0.194, 0.161, 5.599], [0.513, 7.13, 8.463], [9.354, 7.725, 6.981], [8.651, 1.027, 8.791], [8.181, 4.258, 8.262], [3.463, 7.117, 1.981], [1.093, 5.359, 11.07], [9.902, 1.331, 1.423], [9.221, 6.741, 10.212], [7.281, 1.11, 10.744], [4.165, 9.708, 3.611], [6.433, 7.646, 2.956], [8.721, 9.461, 4.427], [7.142, 7.111, 5.629], [7.522, 10.665, 1.698], [9.832, 6.721, 3.9], [4.216, 6.65, 5.011], [5.825, 10.816, 10.653], [3.785, 0.863, 7.346], [9.868, 11.468, 10.462], [10.516, 2.583, 6.89], [3.724, 2.749, 9.739], [4.19, 4.11, 7.131], [8.441, 8.516, 1.624], [1.833, 2.594, 5.765], [0.4, 2.5, 11.35], [4.529, 9.505, 6.307], [1.805, 9.969, 7.732], [1.336, 4.097, 8.398], [1.015, 8.424, 1.459], [10.297, 9.052, 10.486], [10.007, 3.622, 10.072], [3.168, 1.521, 1.107], [5.711, 2.956, 10.884], [3.532, 11.113, 10.1], [2.894, 4.822, 3.958], [9.662, 4.075, 1.795], [8.561, 4.621, 5.895], [8.964, 1.207, 4.315], [0.62, 1.508, 2.836], [0.142, 5.374, 5.937], [2.596, 4.116, 0.918], [2.069, 8.49, 10.652], [7.4, 4.502, 11.441], [4.049, 8.171, 8.389], [7.068, 5.359, 3.115], [9.846, 11.087, 7.17], [4.002, 10.101, 1.332], [0.931, 11.088, 0.249], [6.205, 10.258, 4.721], [3.391, 6.067, 9.501], [0.658, 6.048, 1.8], [11.066, 3.851, 4.029], [11.339, 9.805, 2.925]]}}, "run_times": ["melt and quenches on learned NEPs in LAMMPS, and an anneal on PET-MAD-S 1.6, 6 runs (104 to 109 atoms): 2,993 to 4,641 s each on 4 vCPUs (AMD EPYC, Intel Xeon).", "r²SCAN+rVV10 relaxation in VASP, 6 runs (104 to 109 atoms): 336 to 1,426 s each on 16 vCPUs (AMD EPYC, Intel Xeon).", "r²SCAN response to a field in VASP, with no result, 3 runs: 76 to 4,784 s each on 16 vCPUs (AMD EPYC).", "r²SCAN+rVV10 elastic constants in VASP, 6 runs (104 to 109 atoms): 718 to 1,464 s each on 16 vCPUs (AMD EPYC, Intel Xeon).", "HSE06 levels in VASP, 4 runs (105 to 109 atoms): 81 to 413 s each on 16 vCPUs (AMD EPYC).", "r²SCAN optical spectrum in VASP, 4 runs (105 to 109 atoms): 469 to 520 s each on 16 vCPUs (AMD EPYC).", "r²SCAN response to a field in VASP (109 atoms): 1,532 s on 16 vCPUs (AMD EPYC).", "r²SCAN+rVV10 force constants in VASP (109 atoms): 714 s on 16 vCPUs (AMD EPYC)."]}